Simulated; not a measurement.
{"formula": "MnFeCo2", "space_group": "P4/mmm", "property": "optical response and colour of a metal", "method": {"name": "r²SCAN", "program": "dft", "known_error": "In our tests on 21 metals, its reflectance near 633 nm missed the measured one by 4 percentage points in the median, but by 19 to 28 in copper, TiN and AuAl₂, and in an earlier test by 38 in VN."}, "notes": ["The spectrum is that of independent particles, without local fields or spin–orbit coupling. The free electrons' damping isn't calculated, but taken as 0.1 eV. The transitions between bands are smeared by 0.1 eV, and their lifetimes, which would smooth peaks and dips, are left out.", "A reflectance is a flat surface's at normal incidence, and the colour is that of its mirror reflection in daylight. They and ε are means over polarisations. The film is free-standing and has that mean ε, and the sunlight is AM1.5G. The sphere is far smaller than the wavelength, and a value for a range is a mean over photon energy. The dip is the lowest clear local minimum from 390 to 750 nm, and its place is only rough.", "These are the figures of the magnetic order that is given, and can change much with that order. The plasma energy and colour can be far off if the moments are false.", "The lowest plasmon is taken as the first energy at which ε₁ rises through zero with an ε₂ under 2, or under 5 if that zero is sharp. The strongest peak of energy loss can lie far higher.", "The remaining notes are on the crystal's structure and ground state.", "r²SCAN puts the magnetic metals Cr, Fe and Co too low in energy beside many of their compounds, so one that has been made can seem unstable, most of all where that element is among its competing phases.", "r²SCAN can give a metal moments that are too large, or that the real one lacks, and can choose the wrong order."], "caution": "The crystal's structure or ground state is in some doubt; see the notes after the results.", "values": {"unscreened_plasma_energy_of_free_electrons_eV": 4.5, "least_unscreened_plasma_energy_over_polarisations_eV": 4.42, "polarisation_of_plasmon_and_onset": "none, as they are those of the mean ε", "lowest_plasmon_eV": 7.4, "interband_onset_eV": null, "reflectance_percent": {"450 nm": 54, "550 nm": 53, "633 nm": 54, "650 nm": 55}, "permittivity_at_633_nm": {"ε1": 3.2, "ε2": 23}, "dip_in_reflectance": {"wavelength_nm": 560, "reflectance_percent": 53}, "interband_ε2": {"0.5 eV": 45, "0.75 eV": 32, "1 eV": 25, "1.25 eV": 25, "1.5 eV": 26, "2 eV": 23, "3 eV": 20, "5 eV": 6.0}, "colour_CIELAB": {"L*": 78, "a*": 1, "b*": -1, "C*": 1}, "sunlight_absorbed_by_an_opaque_piece_percent": 43, "daylight_through_a_10_nm_film_percent": 19, "width_of_hyperbolic_range_eV": 0.0, "absorption_of_a_small_sphere_in_water_um2_per_um3": {"400 to 700 nm": 11, "700 to 1350 nm": 4.9}, "mean_interband_ε2_from_800_to_2500_nm": 29}, "structure": {"cell": {"a": 4.023, "c": 2.838}, "sites": [["Mn", "1a", 0, 0, 0], ["Fe", "1c", 0.5, 0.5, 0], ["Co", "2e", 0, 0.5, 0.5]], "relaxed_in": "r²SCAN", "starting_structure": "a calculated one from the Alexandria database"}, "ground_state": {"method": "r²SCAN", "program": "dft", "energy_above_hull_meV_per_atom": 15, "magnetic_order": "ferromagnetic"}, "notes_on_the_results": {"notes": ["The free electrons' plasma energy is 4.50 eV (4.4 across c and 4.7 along c). The mean ε₁ first rises through zero at 1.03 eV, but with an ε₂ of 26 that is too damped to count as a plasmon. The lowest zero that is sharp, or has little loss, is the plasmon at 7.40 eV. By axis, the lowest plasmons are: 7.36 eV (a zero at 0.99 eV is too damped) across c and none under 8 eV (a zero at 1.15 eV is too damped) along c.", "The mean ε₂ of the transitions between bands is already over 1 at 0.3 eV, the lowest energy that is looked at, so no onset is given. A clear window, in which it stays under 1 just above the plasmon, is looked for only where the plasmon lies under 5 eV.", "The absorption of a small sphere of it in water has no strong, clear peak between 0.5 and 5 eV, but rises to 83 μm² per μm³ by 5 eV. The sphere's plasmon needs ε₁ near −3.5 and a small ε₂.", "From 2.67 eV to 3.24 eV, ε₁ is negative for one polarisation and positive for another, and that is the widest of several such stretches. But to count as hyperbolic it has to be larger in size than ε₂ in both, and no such range is 0.05 eV wide. Within that stretch it comes nearest at 2.80 eV, where ε is 1.9 + 20i across c and −2.3 + 22i along c.", "The remaining notes are on the crystal's structure and ground state.", "The crystal's relaxation moved far from the starting structure."]}, "run_times": {"this_property": ["r²SCAN single point with independent-particle optics (4 atoms, 4,608 k-points, 36 empty bands, spin-polarised): 20 min on 4 vCPUs (AMD EPYC)."]}}